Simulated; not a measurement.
{"formula": "CaCo4Ga8", "space_group": "I4/mmm", "property": "electric field gradients and quadrupole couplings", "method": {"name": "r²SCAN", "program": "dft", "known_error": "In our tests on 74 crystals, none a known magnet or with a U, 83 quadrupole couplings lay typically 10% from the measured ones, but small ones can be far off, and in four salts with nearly degenerate d orbitals Fe's Mössbauer splittings were mostly 1.6 to 3 times too large."}, "notes": ["The gradients are for atoms at rest. Vzz is the tensor's principal value of largest size. A coupling is the size of eQVzz/h, for the isotope's tabulated quadrupole moment Q (Stone, IAEA, INDC(NDS)-0833, 2021). A site's number counts its element's sites in the structure's order.", "The gradients are those of the magnetic state, whose order, uneven filling of the orbitals or slight distortion can give a site a gradient or an asymmetry that the structure's symmetry forbids. Where it makes a site's atoms differ, the largest is given. An NQR line leaves out the hyperfine field of that order, which would split it.", "The remaining notes are on the crystal's structure and ground state.", "r²SCAN puts the magnetic metals Cr, Fe and Co too low in energy beside many of their compounds, so one that has been made can seem unstable, most of all where that element is among its competing phases.", "r²SCAN can give a metal moments that are too large, or that the real one lacks, and can choose the wrong order."], "caution": "Some of these results are doubtful; see the notes after them.", "structure": {"cell": {"a": 8.492, "c": 5.171}, "sites": [["Ca", "2a", 0, 0, 0], ["Co", "8f", 0.25, 0.25, 0.25], ["Ga", "8i", 0.3391, 0, 0], ["Ga", "8j", 0.2668, 0.5, 0]], "relaxed_in": "r²SCAN", "starting_structure": "a calculated one from the Alexandria database"}, "values": {"sites": {"Ca": {"Vzz_1e21_V_per_m2": 2.49, "asymmetry": 0.0, "isotope": "43Ca", "quadrupole_coupling_size_MHz": 2.46, "highest_NQR_line_MHz": 0.527}, "Co": {"Vzz_1e21_V_per_m2": 1.81, "asymmetry": 0.14, "isotope": "59Co", "quadrupole_coupling_size_MHz": 18.4, "highest_NQR_line_MHz": 3.93}, "Ga1": {"Vzz_1e21_V_per_m2": 6.39, "asymmetry": 0.73, "Vzz_axis": "along c", "isotope": "69Ga", "quadrupole_coupling_size_MHz": 26.4, "highest_NQR_line_MHz": 14.3}, "Ga2": {"Vzz_1e21_V_per_m2": 8.3, "asymmetry": 0.68, "Vzz_axis": "at right angles to c", "isotope": "69Ga", "quadrupole_coupling_size_MHz": 34.3, "highest_NQR_line_MHz": 18.4}}}, "ground_state": {"method": "r²SCAN", "program": "dft", "energy_above_hull_meV_per_atom": 49, "magnetic_order": "antiferromagnetic"}, "notes_on_the_results": {"notes": ["By Löwdin's projections, Ga1's p orbital along the axis of Vzz holds 0.64 electrons, and the two across it 0.81 each on average; Ga2's p orbital along the axis of Vzz holds 0.66 electrons, and the two across it 0.82 each on average. These counts move charge from anions to cations, so they compare only between sites with like neighbours, and to about 0.03 electron. In our tests an imbalance of under 0.2 electron followed the gradient poorly.", "At Ca and Co, a coarser mesh of k-points may change the gradient by up to a quarter, or by 0.04 × 10²¹ V/m² where it is small.", "The remaining notes are on the crystal's structure and ground state.", "Against the structure on which the magnetic orders were first compared, the lowest one's relaxation strains the crystal by up to 3.0% and shifts atoms by up to 0.06 Å."]}, "run_times": {"this_property": ["r²SCAN single point with electric field gradients, 2 runs (26 atoms, spin-polarised): 41 s (144 k-points) and 65 s (252 k-points) on 16 vCPUs (AMD EPYC).", "r²SCAN single point (26 atoms, 250 k-points, spin-polarised): 62 s on 16 vCPUs (AMD EPYC).", "Together these used 45 vCPU-minutes."]}}